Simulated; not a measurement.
{"formula": "IrPt", "space_group": "P4/nmm", "property": "Bader charges", "method": {"name": "r²SCAN, with Bader's analysis of the density", "program": "our DFT code", "known_error": "In our tests on over 100 crystals, our DFT code's and VASP's mean charges of an element differed by 0.01 e in the median, and by about 0.3 e at most, in perchlorates, where our DFT code's match a calculation with all the electrons."}, "notes": ["A Bader charge is not an oxidation state: in a salt it's usually smaller, and in an alloy it also counts how the atoms share the space.", "Our own script averages the atoms' charges, and gives any maximum of the density on a bond between two like atoms of a non-metal or metalloid to those atoms.", "Electrons between the atoms, as in an electride, count as an atom's unless the density has a maximum there.", "The values leave out spin–orbit coupling."], "values": {"mean_charges_e": {"Ir": 0.1, "Pt": -0.1}, "mean_basin_volumes_Å3": {"Ir": 14.1, "Pt": 15.4}}, "structure": {"origin_choice": 2, "cell": {"a": 2.744, "c": 7.844}, "sites": [["Ir", "2c", 0.25, 0.25, 0.1151], ["Pt", "2c", 0.25, 0.25, 0.6329]], "relaxed_in": "r²SCAN", "starting_structure": "a calculated one from the Alexandria database"}, "ground_state": {"method": "r²SCAN", "program": "our DFT code", "energy_above_hull_meV_per_atom": 15, "magnetic_order": "none"}, "run_times": {"this_property": ["Our DFT code, r²SCAN single point with Bader charges (4 atoms, 3,468 k-points): 15 s on 4 vCPUs (AMD EPYC)."]}}